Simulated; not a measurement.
{"formula": "C2H9B3Cl2N4", "space_group": "P-1", "property": "Bader charges", "method": {"name": "r²SCAN+rVV10, with Bader's analysis of the density", "program": "our DFT code", "known_error": "In our tests on over 100 crystals, our DFT code's and VASP's mean charges of an element differed by 0.01 e in the median, and by about 0.3 e at most, in perchlorates, where our DFT code's match a calculation with all the electrons."}, "notes": ["Sites are numbered by element in the order of the structure's list, and are given only where an element's atoms differ by 0.05 e or more.", "A Bader charge is not an oxidation state: in a salt it's usually smaller, and in an alloy it also counts how the atoms share the space.", "Our own script averages the atoms' charges, and gives any maximum of the density on a bond between two like atoms of a non-metal or metalloid to those atoms.", "The remaining notes are on the crystal's structure and ground state.", "In a crystal of molecules, the gap in r²SCAN+rVV10 was typically 35 to 45% narrower than by G₀W₀ in our tests."], "values": {"mean_charges_e": {"C": 0.37, "H": 0.15, "B": 2.26, "N": -1.85, "Cl": -0.75}, "charges_of_unlike_sites_e": {"H1": 0.01, "H2": 0.01, "H3": 0.01, "H4": 0.02, "H5": 0.02, "H6": 0.02, "H7": 0.44, "H8": 0.02, "H9": 0.02, "H10": 0.42, "H11": 0.02, "H12": 0.02, "H13": 0.02, "H14": 0.01, "H15": 0.42, "H16": 0.44, "H17": 0.42, "H18": 0.42, "N1": -1.57, "N2": -1.93, "N3": -1.96, "N4": -1.57, "N5": -1.93, "N6": -1.96, "N7": -1.93, "N8": -1.93}, "mean_basin_volumes_Å3": {"C": 8.8, "H": 5.7, "B": 2.2, "N": 16.6, "Cl": 33.6}}, "structure": {"cell": {"a": 7.799, "b": 7.863, "c": 14.803, "alpha": 72.89, "beta": 76.83, "gamma": 91.53}, "sites": [["C", "2i", 0.0685, 0.2522, 0.1079], ["C", "2i", 0.1433, 0.3068, 0.935], ["C", "2i", 0.1328, 0.561, 0.5529], ["C", "2i", 0.1472, 0.6022, 0.7048], ["H", "2i", 0.0071, 0.3106, 0.9266], ["H", "2i", 0.0272, 0.6485, 0.5411], ["H", "2i", 0.0727, 0.7365, 0.8886], ["H", "2i", 0.0379, 0.6873, 0.7057], ["H", "2i", 0.079, 0.1647, 0.1781], ["H", "2i", 0.0692, 0.426, 0.5944], ["H", "2i", 0.114, 0.0298, 0.5595], ["H", "2i", 0.1313, 0.3851, 0.0981], ["H", "2i", 0.0897, 0.4636, 0.7419], ["H", "2i", 0.1872, 0.9409, 0.1959], ["H", "2i", 0.1932, 0.4428, 0.9279], ["H", "2i", 0.2084, 0.557, 0.4821], ["H", "2i", 0.2241, 0.2701, 0.8746], ["H", "2i", 0.2323, 0.6368, 0.7471], ["H", "2i", 0.2957, 0.0292, 0.891], ["H", "2i", 0.4453, 0.5734, 0.0739], ["H", "2i", 0.4384, 0.7001, 0.4168], ["H", "2i", 0.4628, 0.7737, 0.6862], ["B", "2i", 0.2233, 0.0209, 0.0411], ["B", "2i", 0.315, 0.7444, 0.1476], ["B", "2i", 0.3159, 0.1207, 0.4282], ["B", "2i", 0.3303, 0.1628, 0.5839], ["B", "2i", 0.3792, 0.7971, 0.9709], ["B", "2i", 0.4142, 0.7127, 0.562], ["N", "2i", 0.1507, 0.1862, 0.0287], ["N", "2i", 0.2326, 0.9037, 0.1359], ["N", "2i", 0.2352, 0.0972, 0.5277], ["N", "2i", 0.2436, 0.6211, 0.6059], ["N", "2i", 0.2983, 0.9569, 0.9593], ["N", "2i", 0.3859, 0.6877, 0.0649], ["N", "2i", 0.4848, 0.2137, 0.3846], ["N", "2i", 0.4985, 0.2579, 0.5401], ["Cl", "2i", 0.1988, 0.0281, 0.359], ["Cl", "2i", 0.2308, 0.1204, 0.7115], ["Cl", "2i", 0.3335, 0.6089, 0.265], ["Cl", "2i", 0.4749, 0.7285, 0.8662]], "relaxed_in": "r²SCAN+rVV10", "starting_structure": "a measured one from the Crystallography Open Database"}, "ground_state": {"method": "r²SCAN+rVV10", "program": "our DFT code", "energy_above_hull_meV_per_atom": 137, "magnetic_order": "none"}, "notes_on_the_results": {"notes": ["The remaining notes are on the crystal's structure and ground state.", "Its volume ends 7% smaller than in the measured structure from which it began. The calculation leaves out thermal and zero-point expansion."]}, "run_times": {"this_property": ["Our DFT code, r²SCAN+rVV10 single point with Bader charges (80 atoms, 48 k-points): 1.7 min on 16 vCPUs (Intel Xeon)."]}}